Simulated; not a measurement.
{"material": "I4/mcm Nb₅Si₃(101) on P-6m2 WN(0001)", "family": "joints between two conductors", "design": {"substrate": "WN", "film": "Nb5Si3", "fit": 1}, "method": "One abrupt interface between two stoichiometric slabs in vacuum, at 0 K, with the film strained to the substrate. Indices are on the axes of each space group's standard setting. Each crystal was relaxed beforehand in r²SCAN+rVV10 in VASP. The learned potential PET-MAD ranked its faces and endings, and with D3 chose the arrangement, and but for magnetic metals and some other magnets set the film's thinning and inner displacements and each slab's far face, which DFT holds as they are. r²SCAN+rVV10 in our DFT code (PAW, 480 eV, dipole correction) relaxed up to 6 Å on each side of the interface, and the same atoms of each slab alone, for up to three pairs of endings. The values are those of the pair with the highest work of separation less the cost of its two cuts, which is the potential's less what the bare slabs gain in DFT.", "check_against_measurements": {"summary": "The works were compared with published values for 30 pairs. The 6 pairs of solid elements, whose values rest on estimated surface energies, were 0.27 J/m² off (root mean square), but the 24 of a metal on a carbide, nitride or boride, mostly measured as liquid drops and then raised by 28% (the median by which the solid metals' calculated surface energies exceed their liquids' measured surface tensions), were 1.3 J/m² too high on average, and their differences hardly beat predicting none (1.15 against 1.26 J/m²). The work functions of 41 faces, nearly all of elements, were 0.31 eV off, and 0.11 eV too low on average. Works between other compounds, and the distance, are unchecked. About a fifth of the library was added after this comparison: most of its magnets, ordered alloys and semimetals, every crystal of over 24 atoms, and those with Pr, Nd or a noble gas.", "properties": {"work of separation": {"bar": "missed, with an error in a change of 1.18 J/m², against a bar of 0.45 and 1.44 for predicting no change", "least_change_taken_as_resolved": "1.45 J/m²"}, "contact potential": {"bar": "missed, with an error in a change of 0.41 eV, against a bar of 0.30 and 0.82 for predicting no change", "least_change_taken_as_resolved": "0.45 eV"}}}, "warnings": ["Nothing tests how far the two crystals would react in time, or whether this interface could be grown. Other faces, endings or oxygen contents can give very different values."], "caution": "Some of these results are doubtful; see the notes after them.", "substrate": {"formula": "WN", "space_group": "P-6m2", "lattice_lengths_A": [2.845, 2.845, 2.888], "face": "(0001)", "cells_in_the_ending": 1, "outer_planes_before_relaxing": "W, N at 1.4 Å, W at 2.9 Å", "on_the_relaxed_bare_face": "each element's outermost atom lies at a depth of 0.0 Å for W and 1.4 Å for N", "bare_work_function_eV": 5.32}, "film": {"formula": "Nb5Si3", "space_group": "I4/mcm", "lattice_lengths_A": [10.031, 10.031, 5.051], "face": "(101)", "cells_in_the_ending": 1, "outer_planes_before_relaxing": "Nb, NbSi at 0.5 Å, Nb₂Si at 0.8 Å, Si at 1.2 Å", "on_the_relaxed_bare_face": "each element's outermost atom lies at a depth of 0.0 Å for Nb and 0.4 Å for Si", "note": "The lattice lengths are the unstrained crystal's, and the bare levels the strained film's.", "bare_work_function_eV": 3.96}, "fit": "1 cell of Nb₅Si₃(101) on 8 of WN(0001), with [1-1-1] along [5-4-10], in 56.1 Å² and 112 atoms; the film is strained by +1.3% and −1.8% in the plane and +0.2% along its normal", "values": {"work_of_separation_J_per_m2": 5.97, "shortest_distance_across_A": 2.52, "contact_potential_eV": -1.35}, "standard_errors": {}, "definitions": {"work_of_separation_J_per_m2": "The energy to part the interface into two relaxed slabs, with the film still strained.", "shortest_distance_across_A": "The shortest distance between an atom of the substrate and one of the film.", "contact_potential_eV": "The film's work function less the substrate's, on the bare faces that join."}, "search": ["the learned potential PET-MAD, with D3's dispersion, relaxed 96 placings of 6 pairs of endings, and has a work of separation of 6.00 J/m² for this one", "WN ends, before relaxing and in one cell of its face, in W, N at 1.4 Å, W at 2.9 Å", "Nb₅Si₃ ends, before relaxing and in one cell of its face, in Nb, NbSi at 0.5 Å, Nb₂Si at 0.8 Å, Si at 1.2 Å"], "other_endings": ["in the same DFT with Nb₅Si₃ ending in NbSi, Nb₂Si at 0.4 Å, Si at 0.8 Å, Nb at 1.2 Å, which ranks 0.35 J/m² behind: contact potential −1.32 eV and work of separation 5.75 J/m², with a bare work function of 4.00 eV for Nb₅Si₃ and Si–W nearest across (its joined cell's furthest atom, of W, moved 0.93 Å; less sure, for the start of a reaction or of mixing)", "in the same DFT with Nb₅Si₃ ending in Nb, Nb at 0.7 Å, NbSi at 1.2 Å, Nb₂Si at 1.5 Å, which ranks 0.83 J/m² behind: contact potential −1.63 eV and work of separation 5.28 J/m², with a bare work function of 3.69 eV for Nb₅Si₃ and Si–W nearest across (its joined cell's furthest atom, of W, moved 0.98 Å; less sure, for the start of a reaction or of mixing)"], "bonding": "shortest distance across 2.52 Å (Si–W, the film's atom first); contacts within 1.17 times their covalent radii and 0.7 Å of both atoms' shortest: Si–W 16.1 per nm² at 2.52–2.90 Å, Nb–W 25.0 per nm² at 2.66–3.18 Å", "structure": {"cell_A": [[-1.422, 7.391, 0.0], [-7.112, -2.464, 0.0], [0.0, 0.0, 38.4]], "symbols": "N W N W N W N W N W N W N W N W N W N W N W N W N W N W N W N W N W N W N W N W N W N W N W N W N W N W N W N W N W N W N W N W Nb Si Nb Nb Si Nb Si Nb Nb Si Nb Nb Si Nb Si Nb Nb Si Nb Nb Si Nb Si Nb Nb Si Nb Nb Si Nb Si Nb Nb Si Nb Nb Si Nb Si Nb Nb Si Nb Nb Si Nb Si Nb", "substrate_atoms": 64, "positions_from_the_learned_potential_A": [[-5.68, 1.65, 7.28], [-5.68, 0.0, 8.41], [-5.69, 1.64, 9.95], [-5.69, 0.0, 11.32], [-5.69, 1.65, 12.74], [-5.69, -0.01, 14.17], [-5.73, 1.6, 15.6], [-5.73, -0.04, 17.07], [-7.11, 4.11, 7.28], [-7.11, 2.47, 8.41], [-7.11, 4.11, 9.95], [-7.11, 2.47, 11.32], [-7.11, 4.11, 12.74], [-7.11, 2.47, 14.17], [-7.09, 4.1, 15.58], [-7.18, 2.35, 17.03], [-2.84, 1.65, 7.28], [-2.84, 0.0, 8.41], [-2.84, 1.64, 9.95], [-2.84, 0.0, 11.32], [-2.85, 1.64, 12.73], [-2.85, -0.0, 14.17], [-2.89, 1.62, 15.51], [-2.84, 0.01, 17.05], [-4.26, 4.11, 7.28], [-4.26, 2.47, 8.41], [-4.26, 4.11, 9.95], [-4.27, 2.47, 11.32], [-4.27, 4.11, 12.75], [-4.28, 2.44, 14.18], [-4.24, 4.08, 15.61], [-4.26, 2.43, 17.05], [-4.26, -0.82, 7.28], [-5.68, 4.93, 8.41], [-4.26, -0.82, 9.95], [-5.69, 4.93, 11.32], [-4.27, -0.82, 12.73], [-5.68, 4.91, 14.19], [-4.27, -0.83, 15.54], [-5.64, 4.95, 17.05], [-7.11, -0.82, 7.28], [-7.11, -2.46, 8.41], [-7.11, -0.82, 9.95], [-7.11, -2.46, 11.32], [-7.11, -0.82, 12.73], [-8.52, 4.92, 14.17], [-7.08, -0.84, 15.5], [-7.12, -2.4, 17.01], [-1.42, 4.11, 7.28], [-1.42, 2.47, 8.41], [-1.42, 4.11, 9.95], [-1.42, 2.47, 11.32], [-1.42, 4.11, 12.73], [-1.43, 2.45, 14.24], [-1.44, 4.13, 15.48], [-1.44, 2.47, 18.07], [-2.84, 6.57, 7.28], [-2.84, 4.93, 8.41], [-2.84, 6.57, 9.95], [-2.84, 4.93, 11.32], [-2.84, 6.57, 12.74], [-2.85, 4.94, 14.17], [-2.85, 6.6, 15.58], [-2.79, 4.89, 17.04], [-3.58, -1.17, 31.12], [-6.98, 1.71, 30.77], [-1.89, 5.84, 30.58], [-6.36, -0.81, 30.78], [-3.75, 3.98, 30.76], [-4.42, 1.39, 30.34], [-1.88, 0.64, 30.31], [-6.24, 4.05, 29.81], [-1.8, 3.07, 29.24], [-4.73, -0.88, 28.75], [-3.69, 5.63, 28.52], [-7.12, -1.86, 28.48], [-4.29, 3.07, 28.37], [-6.23, 1.2, 28.19], [-1.09, 5.37, 27.99], [-3.05, 0.89, 27.62], [-6.11, 4.24, 26.89], [-0.95, 2.18, 26.54], [-2.91, 3.89, 26.27], [-2.01, 6.98, 26.15], [-4.85, 2.05, 26.15], [-5.48, -0.54, 26.01], [-4.44, 6.0, 25.76], [-7.36, 2.04, 25.37], [-2.92, 1.07, 24.67], [-7.26, 4.5, 24.27], [-4.8, 3.65, 24.02], [-2.59, 5.96, 23.89], [-5.46, 1.07, 23.89], [-7.37, -0.77, 23.8], [-2.22, 3.38, 23.49], [-4.2, -1.12, 23.15], [-7.27, 2.23, 22.34], [-2.15, 0.13, 22.03], [-4.09, 1.86, 21.8], [-3.15, 4.93, 21.58], [-6.02, 0.03, 21.66], [-8.09, 4.91, 21.64], [-5.56, 4.06, 21.47], [-1.43, 2.4, 20.84], [-4.15, -1.01, 20.1], [-1.5, 4.66, 19.45], [-6.05, 1.42, 19.47], [-3.95, 3.82, 19.32], [-6.64, -1.12, 19.27], [-1.44, -0.46, 19.37], [-3.41, 1.31, 19.24], [-6.91, 4.04, 19.21]], "relaxed_positions_A": [[-5.68, 1.65, 7.28], [-5.68, 0.0, 8.41], [-5.69, 1.64, 9.95], [-5.69, 0.0, 11.32], [-5.71, 1.66, 12.78], [-5.69, -0.0, 14.19], [-5.72, 1.62, 15.59], [-5.74, -0.02, 17.09], [-7.11, 4.11, 7.28], [-7.11, 2.47, 8.41], [-7.11, 4.11, 9.95], [-7.11, 2.47, 11.32], [-7.12, 4.12, 12.77], [-7.13, 2.47, 14.18], [-7.1, 4.11, 15.59], [-7.19, 2.39, 17.01], [-2.84, 1.65, 7.28], [-2.84, 0.0, 8.41], [-2.84, 1.64, 9.95], [-2.84, 0.0, 11.32], [-2.86, 1.65, 12.77], [-2.86, 0.02, 14.18], [-2.88, 1.64, 15.52], [-2.84, 0.04, 17.04], [-4.26, 4.11, 7.28], [-4.26, 2.47, 8.41], [-4.26, 4.11, 9.95], [-4.27, 2.47, 11.32], [-4.29, 4.11, 12.78], [-4.28, 2.45, 14.2], [-4.27, 4.11, 15.62], [-4.29, 2.45, 17.05], [-4.26, -0.82, 7.28], [-5.68, 4.93, 8.41], [-4.26, -0.82, 9.95], [-5.69, 4.93, 11.32], [-4.28, -0.82, 12.75], [-5.69, 4.93, 14.2], [-4.28, -0.8, 15.53], [-5.66, 4.99, 17.06], [-7.11, -0.82, 7.28], [-7.11, -2.46, 8.41], [-7.11, -0.82, 9.95], [-7.11, -2.46, 11.32], [-7.12, -0.82, 12.76], [-8.53, 4.93, 14.18], [-7.11, -0.81, 15.5], [-7.14, -2.39, 16.99], [-1.42, 4.11, 7.28], [-1.42, 2.47, 8.41], [-1.42, 4.11, 9.95], [-1.42, 2.47, 11.32], [-1.44, 4.12, 12.77], [-1.44, 2.47, 14.23], [-1.46, 4.12, 15.47], [-1.46, 2.49, 18.03], [-2.84, 6.57, 7.28], [-2.84, 4.93, 8.41], [-2.84, 6.57, 9.95], [-2.84, 4.93, 11.32], [-2.85, 6.58, 12.77], [-2.85, 4.95, 14.19], [-2.86, 6.6, 15.59], [-2.8, 4.91, 17.06], [-3.67, -1.19, 31.17], [-7.07, 1.68, 30.82], [-1.98, 5.82, 30.63], [-6.46, -0.83, 30.83], [-3.84, 3.96, 30.81], [-4.51, 1.37, 30.4], [-1.97, 0.61, 30.37], [-6.33, 4.03, 29.87], [-1.89, 3.05, 29.3], [-4.82, -0.9, 28.8], [-3.78, 5.61, 28.57], [-7.21, -1.88, 28.53], [-4.38, 3.05, 28.42], [-6.32, 1.18, 28.24], [-1.18, 5.35, 28.04], [-3.14, 0.87, 27.67], [-6.2, 4.21, 26.95], [-1.04, 2.16, 26.6], [-3.0, 3.87, 26.33], [-2.1, 6.96, 26.2], [-4.94, 2.03, 26.2], [-5.57, -0.56, 26.06], [-4.53, 5.98, 25.82], [-7.45, 2.01, 25.42], [-3.01, 1.05, 24.72], [-7.35, 4.48, 24.32], [-4.89, 3.63, 24.08], [-2.67, 5.93, 23.93], [-5.54, 1.04, 23.93], [-7.45, -0.81, 23.81], [-2.3, 3.36, 23.55], [-4.28, -1.15, 23.16], [-7.35, 2.2, 22.39], [-2.22, 0.12, 22.07], [-4.16, 1.84, 21.83], [-3.22, 4.91, 21.61], [-6.09, 0.01, 21.68], [-8.17, 4.88, 21.62], [-5.64, 4.03, 21.47], [-1.49, 2.39, 20.88], [-4.18, -1.01, 20.12], [-1.52, 4.63, 19.52], [-6.03, 1.45, 19.51], [-3.99, 3.85, 19.33], [-6.7, -1.1, 19.29], [-1.46, -0.49, 19.38], [-3.4, 1.33, 19.25], [-6.95, 4.03, 19.18]], "largest_force_eV_per_A": 0.054}, "notes_on_the_results": {"warnings": ["The crystals have begun to react or mix, and the values include that. These atoms have lost at least half of their shortest bonds to their own crystal, and are bonded to the other: 1 W of WN (from N to Si)."]}, "run_times": ["structure search with the learned potential PET-MAD and D3 (112 atoms): 312 s on 16 vCPUs (Intel Xeon).", "r²SCAN+rVV10 relaxation of a slab in our DFT code, 7 runs (48 to 112 atoms): 34 to 200 s each on 16 vCPUs (AMD EPYC).", "r²SCAN+rVV10 single point of a slab in our DFT code, 7 runs (48 to 112 atoms): 18 to 192 s each on 16 vCPUs (AMD EPYC)."]}